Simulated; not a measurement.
{"material": "amorphous Mg₀.₇La₀.₃O₁.₁₅ on 4H-SiC", "family": "amorphous insulators on GaN and silicon carbide", "design": {"channel": "4H-SiC", "host": "Mg", "guest": "La", "share": 0.3, "nitrogen": 0}, "what": "one periodic stack of amorphous Mg₀.₇La₀.₃O₁.₁₅ and 4H-SiC(0001), with two interfaces", "formula": "La14Mg33C120H24O66Si120", "method": "Quenched from the melt with the learned potential PET-MAD, and partly relaxed in r²SCAN with the channel's inner planes held. The barriers use this stack's line-up, HSE06 edges for the channel, and dielectric-dependent PBE0 edges for the vibrating glass. The channel is two mirrored halves, whose backs are capped with hydrogen and face each other across a gap.", "check_against_measurements": {"summary": "Barriers for holes were compared with 18 photoemission values from three groups, mostly of simple oxides on GaN. A change of insulator within one group's values was 0.63 eV off, against 1.03 eV for predicting no change, but among the metal oxides alone it was hardly better than predicting no change. Barriers for electrons failed the same check (1.6 eV off, no better than no change), and oxynitrides, the interface's own dipole and the other properties are unchecked.", "properties": {"barrier for holes": {"bar": "missed, with an error in a change of 0.63 eV, where 0.5 was allowed and predicting no change gives 1.03", "least_change_taken_as_resolved": "0.65 eV"}}, "failed": {"barrier for electrons": "an error in a change of 1.63 eV, against a bar of 0.50 and 1.60 for predicting no change"}}, "known_limit": "Against 12 measured cases on GaN and SiC, ten of this method's conduction edges were within about 0.8 eV, as often high as low. MgO's was about 3 eV too low, and that of an oxide of Al and Ti 1.5 eV too high. So a change in the barrier for electrons between insulators was no better than predicting none.", "caveats": ["By our own rule, a cell is partly crystallised if its cations' strongest Bragg peak is over half a perfect crystal's. Glassy ones have 0.15 to 0.4 of it, and some lie between.", "The hybrid's gaps of these glasses can miss those of real films by about 2 eV either way. Silica's is 9.9 eV against a measured 8.9 (Afanas'ev and Stesmans, 2000), and MgO's barriers on GaN are 2.3 eV for holes and 0.1 for electrons, against a measured 1.2 and 2.8 (Supardan and colleagues, 2019)."], "why_null": "On GaN, this method put the conduction edge about 3 eV too low for MgO, and 1.5 eV too high for an oxide of Al and Ti, so it gives no barrier for electrons for insulators like those.", "quench_ps": 13.8, "partly_crystallised": false, "strongest_bragg_peak_of_the_cations": 0.415, "barriers_ev": {"electrons": null, "holes": 2.281}, "r2scan_gap_at_one_k_point_ev": 2.431, "largest_force_left_ev_angstrom": 0.051, "structure_from_learned_potential": {"lattice_angstrom": [[9.228, 5.328, 0.0], [-9.228, 5.328, 0.0], [0.0, 0.0, 44.72]], "sites_fractional": [["Si", 0.0006, 0.5035, 0.6129], ["Si", 0.1652, 0.8347, 0.613], ["Si", 0.9975, 0.0007, 0.6137], ["Si", 0.166, 0.3369, 0.6125], ["Si", 0.3328, 0.6743, 0.6118], ["Si", 0.3338, 0.1692, 0.6128], ["Si", 0.4982, 0.5011, 0.6128], ["Si", 0.6653, 0.8353, 0.6135], ["Si", 0.5008, 0.0035, 0.6129], ["Si", 0.6704, 0.3355, 0.6117], ["Si", 0.8318, 0.6678, 0.6131], ["Si", 0.8322, 0.1674, 0.6129], ["C", 0.1654, 0.6692, 0.5983], ["C", 0.3328, 0.0018, 0.5992], ["C", 0.1658, 0.1684, 0.5996], ["C", 0.3333, 0.5041, 0.5991], ["C", 0.5011, 0.8374, 0.5986], ["C", 0.5011, 0.3357, 0.599], ["C", 0.6649, 0.6678, 0.5994], ["C", 0.8321, 0.0008, 0.5991], ["C", 0.6669, 0.1679, 0.5984], ["C", 0.8345, 0.5032, 0.5985], ["C", 0.9986, 0.8348, 0.5992], ["C", 0.999, 0.3351, 0.599], ["Si", 0.1662, 0.667, 0.5563], ["Si", 0.3332, 0.0002, 0.5566], ["Si", 0.1662, 0.1666, 0.5568], ["Si", 0.3334, 0.5007, 0.5565], ["Si", 0.5004, 0.8342, 0.5564], ["Si", 0.5001, 0.3337, 0.5565], ["Si", 0.6663, 0.6669, 0.5567], ["Si", 0.833, 1.0, 0.5567], ["Si", 0.6666, 0.1666, 0.5563], ["Si", 0.8337, 0.5007, 0.5564], ["Si", 0.9997, 0.8336, 0.5567], ["Si", 0.9997, 0.3335, 0.5566], ["C", 0.1667, 0.5, 0.5425], ["C", 0.3333, 0.8333, 0.5425], ["C", 0.1667, 1.0, 0.5425], ["C", 0.3333, 0.3333, 0.5425], ["C", 0.5, 0.6667, 0.5425], ["C", 0.5, 0.1667, 0.5425], ["C", 0.6667, 0.5, 0.5425], ["C", 0.8333, 0.8333, 0.5425], ["C", 0.6667, 1.0, 0.5425], ["C", 0.8333, 0.3333, 0.5425], ["C", 0.0, 0.6667, 0.5425], ["C", 0.0, 0.1667, 0.5425], ["Si", 0.1667, 0.5, 0.5002], ["Si", 0.3333, 0.8333, 0.5002], ["Si", 0.1667, 1.0, 0.5002], ["Si", 0.3333, 0.3333, 0.5002], ["Si", 0.5, 0.6667, 0.5002], ["Si", 0.5, 0.1667, 0.5002], ["Si", 0.6667, 0.5, 0.5002], ["Si", 0.8333, 0.8333, 0.5002], ["Si", 0.6667, 1.0, 0.5002], ["Si", 0.8333, 0.3333, 0.5002], ["Si", 0.0, 0.6667, 0.5002], ["Si", 0.0, 0.1667, 0.5002], ["C", 0.1667, 0.6667, 0.4861], ["C", 0.3333, 0.0, 0.4861], ["C", 0.1667, 0.1667, 0.4861], ["C", 0.3333, 0.5, 0.4861], ["C", 0.5, 0.8333, 0.4861], ["C", 0.5, 0.3333, 0.4861], ["C", 0.6667, 0.6667, 0.4861], ["C", 0.8333, 0.0, 0.4861], ["C", 0.6667, 0.1667, 0.4861], ["C", 0.8333, 0.5, 0.4861], ["C", 0.0, 0.8333, 0.4861], ["C", 0.0, 0.3333, 0.4861], ["Si", 0.1667, 0.6667, 0.4439], ["Si", 0.3333, 0.0, 0.4439], ["Si", 0.1667, 0.1667, 0.4439], ["Si", 0.3333, 0.5, 0.4439], ["Si", 0.5, 0.8333, 0.4439], ["Si", 0.5, 0.3333, 0.4439], ["Si", 0.6667, 0.6667, 0.4439], ["Si", 0.8333, 0.0, 0.4439], ["Si", 0.6667, 0.1667, 0.4439], ["Si", 0.8333, 0.5, 0.4439], ["Si", 0.0, 0.8333, 0.4439], ["Si", 0.0, 0.3333, 0.4439], ["C", 1.0, 0.5, 0.4299], ["C", 0.1667, 0.8333, 0.4299], ["C", 0.0, 0.0, 0.4299], ["C", 0.1667, 0.3333, 0.4299], ["C", 0.3333, 0.6667, 0.4299], ["C", 0.3333, 0.1667, 0.4299], ["C", 0.5, 0.5, 0.4299], ["C", 0.6667, 0.8333, 0.4299], ["C", 0.5, 1.0, 0.4299], ["C", 0.6667, 0.3333, 0.4299], ["C", 0.8333, 0.6667, 0.4299], ["C", 0.8333, 0.1667, 0.4299], ["Si", 1.0, 0.5, 0.3876], ["Si", 0.1667, 0.8333, 0.3876], ["Si", 0.0, 0.0, 0.3876], ["Si", 0.1667, 0.3333, 0.3876], ["Si", 0.3333, 0.6667, 0.3876], ["Si", 0.3333, 0.1667, 0.3876], ["Si", 0.5, 0.5, 0.3876], ["Si", 0.6667, 0.8333, 0.3876], ["Si", 0.5, 1.0, 0.3876], ["Si", 0.6667, 0.3333, 0.3876], ["Si", 0.8333, 0.6667, 0.3876], ["Si", 0.8333, 0.1667, 0.3876], ["C", 0.1667, 0.6667, 0.3735], ["C", 0.3333, 0.0, 0.3735], ["C", 0.1667, 0.1667, 0.3735], ["C", 0.3333, 0.5, 0.3735], ["C", 0.5, 0.8333, 0.3735], ["C", 0.5, 0.3333, 0.3735], ["C", 0.6667, 0.6667, 0.3735], ["C", 0.8333, 0.0, 0.3735], ["C", 0.6667, 0.1667, 0.3735], ["C", 0.8333, 0.5, 0.3735], ["C", 0.0, 0.8333, 0.3735], ["C", 0.0, 0.3333, 0.3735], ["H", 0.1667, 0.6667, 0.3496], ["H", 0.3333, 0.0, 0.3496], ["H", 0.1667, 0.1667, 0.3496], ["H", 0.3333, 0.5, 0.3496], ["H", 0.5, 0.8333, 0.3496], ["H", 0.5, 0.3333, 0.3496], ["H", 0.6667, 0.6667, 0.3496], ["H", 0.8333, 0.0, 0.3496], ["H", 0.6667, 0.1667, 0.3496], ["H", 0.8333, 0.5, 0.3496], ["H", 0.0, 0.8333, 0.3496], ["H", 0.0, 0.3333, 0.3496], ["Si", 0.0004, 0.4977, 0.9995], ["Si", 0.1698, 0.8315, 0.9986], ["Si", 0.0006, 0.0022, 0.0001], ["Si", 0.1638, 0.3308, 0.9987], ["Si", 0.3325, 0.6639, 0.9998], ["Si", 0.3353, 0.1677, 0.9995], ["Si", 0.5022, 0.5007, 0.0006], ["Si", 0.6669, 0.8325, 0.999], ["Si", 0.4969, 0.9949, 0.0008], ["Si", 0.6664, 0.3348, 0.0015], ["Si", 0.8386, 0.6685, 0.0003], ["Si", 0.8299, 0.165, 0.0002], ["C", 0.1665, 0.6648, 0.0137], ["C", 0.3326, 0.9993, 0.0138], ["C", 0.1673, 0.1673, 0.0135], ["C", 0.3322, 0.4966, 0.0134], ["C", 0.4999, 0.8301, 0.0141], ["C", 0.5004, 0.3341, 0.0146], ["C", 0.6696, 0.6673, 0.0136], ["C", 0.8325, 0.9996, 0.0137], ["C", 0.6645, 0.1658, 0.0142], ["C", 0.835, 0.5007, 0.0141], ["C", 0.0033, 0.8354, 0.0134], ["C", 0.999, 0.3308, 0.0137], ["Si", 0.1667, 0.6665, 0.056], ["Si", 0.3328, 0.9997, 0.0561], ["Si", 0.1667, 0.167, 0.056], ["Si", 0.3327, 0.4991, 0.0561], ["Si", 0.5, 0.8326, 0.0563], ["Si", 0.4999, 0.3334, 0.0566], ["Si", 0.6672, 0.667, 0.0562], ["Si", 0.8331, 0.9999, 0.0562], ["Si", 0.6663, 0.1665, 0.0565], ["Si", 0.8338, 0.5004, 0.0564], ["Si", 0.0009, 0.8339, 0.056], ["Si", 0.0001, 0.3329, 0.0561], ["C", 0.1667, 0.5, 0.0703], ["C", 0.3333, 0.8333, 0.0703], ["C", 0.1667, 1.0, 0.0703], ["C", 0.3333, 0.3333, 0.0703], ["C", 0.5, 0.6667, 0.0703], ["C", 0.5, 0.1667, 0.0703], ["C", 0.6667, 0.5, 0.0703], ["C", 0.8333, 0.8333, 0.0703], ["C", 0.6667, 1.0, 0.0703], ["C", 0.8333, 0.3333, 0.0703], ["C", 0.0, 0.6667, 0.0703], ["C", 0.0, 0.1667, 0.0703], ["Si", 0.1667, 0.5, 0.1126], ["Si", 0.3333, 0.8333, 0.1126], ["Si", 0.1667, 1.0, 0.1126], ["Si", 0.3333, 0.3333, 0.1126], ["Si", 0.5, 0.6667, 0.1126], ["Si", 0.5, 0.1667, 0.1126], ["Si", 0.6667, 0.5, 0.1126], ["Si", 0.8333, 0.8333, 0.1126], ["Si", 0.6667, 1.0, 0.1126], ["Si", 0.8333, 0.3333, 0.1126], ["Si", 0.0, 0.6667, 0.1126], ["Si", 0.0, 0.1667, 0.1126], ["C", 0.1667, 0.6667, 0.1267], ["C", 0.3333, 0.0, 0.1267], ["C", 0.1667, 0.1667, 0.1267], ["C", 0.3333, 0.5, 0.1267], ["C", 0.5, 0.8333, 0.1267], ["C", 0.5, 0.3333, 0.1267], ["C", 0.6667, 0.6667, 0.1267], ["C", 0.8333, 0.0, 0.1267], ["C", 0.6667, 0.1667, 0.1267], ["C", 0.8333, 0.5, 0.1267], ["C", 0.0, 0.8333, 0.1267], ["C", 0.0, 0.3333, 0.1267], ["Si", 0.1667, 0.6667, 0.1689], ["Si", 0.3333, 0.0, 0.1689], ["Si", 0.1667, 0.1667, 0.1689], ["Si", 0.3333, 0.5, 0.1689], ["Si", 0.5, 0.8333, 0.1689], ["Si", 0.5, 0.3333, 0.1689], ["Si", 0.6667, 0.6667, 0.1689], ["Si", 0.8333, 0.0, 0.1689], ["Si", 0.6667, 0.1667, 0.1689], ["Si", 0.8333, 0.5, 0.1689], ["Si", 0.0, 0.8333, 0.1689], ["Si", 0.0, 0.3333, 0.1689], ["C", 1.0, 0.5, 0.1829], ["C", 0.1667, 0.8333, 0.1829], ["C", 0.0, 0.0, 0.1829], ["C", 0.1667, 0.3333, 0.1829], ["C", 0.3333, 0.6667, 0.1829], ["C", 0.3333, 0.1667, 0.1829], ["C", 0.5, 0.5, 0.1829], ["C", 0.6667, 0.8333, 0.1829], ["C", 0.5, 1.0, 0.1829], ["C", 0.6667, 0.3333, 0.1829], ["C", 0.8333, 0.6667, 0.1829], ["C", 0.8333, 0.1667, 0.1829], ["Si", 1.0, 0.5, 0.2252], ["Si", 0.1667, 0.8333, 0.2252], ["Si", 0.0, 0.0, 0.2252], ["Si", 0.1667, 0.3333, 0.2252], ["Si", 0.3333, 0.6667, 0.2252], ["Si", 0.3333, 0.1667, 0.2252], ["Si", 0.5, 0.5, 0.2252], ["Si", 0.6667, 0.8333, 0.2252], ["Si", 0.5, 1.0, 0.2252], ["Si", 0.6667, 0.3333, 0.2252], ["Si", 0.8333, 0.6667, 0.2252], ["Si", 0.8333, 0.1667, 0.2252], ["C", 0.1667, 0.6667, 0.2393], ["C", 0.3333, 0.0, 0.2393], ["C", 0.1667, 0.1667, 0.2393], ["C", 0.3333, 0.5, 0.2393], ["C", 0.5, 0.8333, 0.2393], ["C", 0.5, 0.3333, 0.2393], ["C", 0.6667, 0.6667, 0.2393], ["C", 0.8333, 0.0, 0.2393], ["C", 0.6667, 0.1667, 0.2393], ["C", 0.8333, 0.5, 0.2393], ["C", 0.0, 0.8333, 0.2393], ["C", 0.0, 0.3333, 0.2393], ["H", 0.1667, 0.6667, 0.2632], ["H", 0.3333, 0.0, 0.2632], ["H", 0.1667, 0.1667, 0.2632], ["H", 0.3333, 0.5, 0.2632], ["H", 0.5, 0.8333, 0.2632], ["H", 0.5, 0.3333, 0.2632], ["H", 0.6667, 0.6667, 0.2632], ["H", 0.8333, 0.0, 0.2632], ["H", 0.6667, 0.1667, 0.2632], ["H", 0.8333, 0.5, 0.2632], ["H", 0.0, 0.8333, 0.2632], ["H", 0.0, 0.3333, 0.2632], ["Mg", 0.8317, 0.4949, 0.9415], ["Mg", 0.3396, 0.4951, 0.9423], ["O", 0.3428, 0.1767, 0.6496], ["O", 0.9889, 0.9954, 0.6504], ["Mg", 0.6864, 0.6666, 0.9409], ["O", 0.4896, 0.4947, 0.6504], ["O", 0.5751, 0.8463, 0.7643], ["O", 0.9704, 0.1656, 0.7004], ["Mg", 0.641, 0.1601, 0.9468], ["Mg", 0.9962, 0.3412, 0.6743], ["Mg", 0.3765, 0.8608, 0.8522], ["O", 0.165, 0.0852, 0.7721], ["Mg", 0.5067, 0.0201, 0.7296], ["La", 0.6058, 0.7097, 0.876], ["La", 0.1565, 0.8903, 0.7402], ["O", 0.3204, 0.0136, 0.841], ["O", 0.8038, 0.8138, 0.7046], ["O", 0.3937, 0.6125, 0.9055], ["Mg", 0.8274, 0.9974, 0.6755], ["O", 0.2161, 0.7589, 0.8817], ["O", 0.6629, 0.4949, 0.6996], ["O", 0.3312, 0.655, 0.9635], ["O", 0.4907, 0.2761, 0.7964], ["O", 0.143, 0.992, 0.9111], ["La", 0.1833, 0.2004, 0.6889], ["Mg", 0.3804, 0.7971, 0.7756], ["O", 0.128, 0.4386, 0.8613], ["O", 0.4458, 0.4479, 0.8547], ["Mg", 0.9749, 0.3198, 0.9376], ["O", 0.4964, 0.9878, 0.9645], ["Mg", 0.8341, 0.9862, 0.9373], ["O", 0.2305, 0.6058, 0.7616], ["Mg", 0.0589, 0.556, 0.8805], ["Mg", 0.2897, 0.4328, 0.8809], ["O", 0.842, 0.3373, 0.7007], ["O", 0.4904, 0.172, 0.6991], ["O", 0.5031, 0.0068, 0.6498], ["O", 0.5092, 0.5068, 0.9633], ["O", 0.1712, 0.826, 0.9621], ["Mg", 0.3262, 0.5623, 0.7282], ["O", 0.6568, 0.7071, 0.8233], ["Mg", 0.773, 0.4654, 0.8805], ["La", 0.4674, 0.4803, 0.8044], ["La", 0.075, 0.872, 0.8686], ["O", 0.1699, 0.5048, 0.6987], ["O", 0.8171, 0.1603, 0.9632], ["O", 0.3716, 0.972, 0.7676], ["Mg", 0.6541, 0.6607, 0.6758], ["O", 0.559, 0.1585, 0.9081], ["O", 0.6698, 0.2011, 0.7507], ["Mg", 0.1828, 0.1609, 0.9369], ["Mg", 0.6435, 0.8253, 0.7259], ["O", 0.8511, 0.6722, 0.9627], ["O", 0.9889, 0.6644, 0.7017], ["La", 0.3662, 0.8209, 0.9254], ["O", 0.9581, 0.6942, 0.7596], ["O", 0.9089, 0.15, 0.9095], ["O", 0.0015, 0.5074, 0.6496], ["Mg", 0.6131, 0.8529, 0.8077], ["Mg", 0.8238, 0.1678, 0.7287], ["La", 0.7441, 0.1408, 0.8774], ["Mg", 0.8027, 0.655, 0.7287], ["O", 0.3295, 0.3213, 0.9119], ["O", 0.9845, 0.896, 0.8219], ["O", 0.675, 0.83, 0.9624], ["O", 0.8985, 0.4226, 0.9069], ["O", 0.488, 0.6709, 0.6999], ["Mg", 0.1656, 0.2657, 0.7597], ["Mg", 0.9892, 0.8285, 0.6742], ["O", 0.6794, 0.3363, 0.6485], ["O", 0.3223, 0.3704, 0.732], ["O", 0.1639, 0.8341, 0.6497], ["O", 0.1702, 0.3492, 0.6493], ["O", 0.6641, 0.3373, 0.9642], ["Mg", 0.3323, 0.0027, 0.6742], ["Mg", 0.4919, 0.8425, 0.6759], ["O", 0.9312, 0.6178, 0.857], ["O", 0.3376, 0.8562, 0.7033], ["O", 0.672, 0.3016, 0.8525], ["O", 0.6609, 0.8336, 0.6504], ["La", 0.9852, 0.0971, 0.8068], ["O", 0.5455, 0.8989, 0.878], ["Mg", 0.8357, 0.5008, 0.6754], ["O", 0.7999, 0.8166, 0.9096], ["La", 0.5342, 0.3307, 0.7405], ["O", 0.7523, 0.0549, 0.823], ["O", 0.3435, 0.1839, 0.9634], ["O", 0.8298, 0.1666, 0.6496], ["La", 0.9898, 0.4944, 0.7402], ["O", 0.2068, 0.3451, 0.8016], ["La", 0.1444, 0.5163, 0.8137], ["Mg", 0.3204, 0.0777, 0.7981], ["Mg", 0.5029, 0.3431, 0.9391], ["O", 0.6637, 0.5551, 0.7648], ["La", 0.7025, 0.2336, 0.8006], ["O", 0.3921, 0.7528, 0.818], ["O", 0.8265, 0.665, 0.6499], ["O", 0.3323, 0.6874, 0.6486], ["O", 0.1574, 0.3292, 0.9609], ["La", 0.8503, 0.654, 0.8057], ["Mg", 0.6705, 0.1731, 0.6753], ["Mg", 0.1662, 0.6788, 0.6777], ["O", 0.988, 0.4834, 0.9633], ["La", 0.4403, 0.2262, 0.8728], ["O", 0.1557, 0.9859, 0.6968], ["Mg", 0.0239, 0.8545, 0.9429], ["Mg", 0.5238, 0.3379, 0.6699], ["O", 0.6679, 0.4982, 0.913], ["Mg", 0.3336, 0.5309, 0.6692], ["O", 0.9593, 0.2193, 0.7641], ["O", 0.0027, 0.008, 0.9628], ["O", 0.9142, 0.4564, 0.7951], ["O", 0.6598, 0.0015, 0.7038]]}, "structure_after_r2scan": {"lattice_angstrom": [[9.228, 5.328, 0.0], [-9.228, 5.328, 0.0], [0.0, 0.0, 44.72]], "sites_fractional": [["Si", 0.0002, 0.5023, 0.6128], ["Si", 0.1649, 0.8335, 0.6129], ["Si", 0.9973, 0.9995, 0.6137], ["Si", 0.1656, 0.3356, 0.6124], ["Si", 0.3324, 0.6728, 0.6119], ["Si", 0.3335, 0.1681, 0.6128], ["Si", 0.4979, 0.4999, 0.6128], ["Si", 0.6649, 0.8341, 0.6134], ["Si", 0.5005, 0.0023, 0.6129], ["Si", 0.6699, 0.3345, 0.6117], ["Si", 0.8316, 0.6668, 0.6131], ["Si", 0.8318, 0.1664, 0.6128], ["C", 0.1653, 0.6682, 0.5983], ["C", 0.3326, 0.0009, 0.5991], ["C", 0.1656, 0.1675, 0.5996], ["C", 0.333, 0.503, 0.5991], ["C", 0.5006, 0.8361, 0.5986], ["C", 0.5008, 0.3348, 0.599], ["C", 0.6647, 0.6669, 0.5994], ["C", 0.832, 0.9999, 0.5991], ["C", 0.6665, 0.1671, 0.5984], ["C", 0.834, 0.5021, 0.5985], ["C", 0.9985, 0.8339, 0.5992], ["C", 0.9987, 0.3341, 0.5989], ["Si", 0.1662, 0.6669, 0.5564], ["Si", 0.3331, 1.0, 0.5567], ["Si", 0.1661, 0.1664, 0.5569], ["Si", 0.3334, 0.5006, 0.5566], ["Si", 0.5004, 0.834, 0.5565], ["Si", 0.5002, 0.3336, 0.5566], ["Si", 0.6663, 0.6667, 0.5568], ["Si", 0.833, 0.9998, 0.5568], ["Si", 0.6666, 0.1664, 0.5564], ["Si", 0.8337, 0.5006, 0.5565], ["Si", 0.9996, 0.8334, 0.5568], ["Si", 0.9996, 0.3333, 0.5566], ["C", 0.1667, 0.5, 0.5425], ["C", 0.3333, 0.8333, 0.5425], ["C", 0.1667, 1.0, 0.5425], ["C", 0.3333, 0.3333, 0.5425], ["C", 0.5, 0.6667, 0.5425], ["C", 0.5, 0.1667, 0.5425], ["C", 0.6667, 0.5, 0.5425], ["C", 0.8333, 0.8333, 0.5425], ["C", 0.6667, 1.0, 0.5425], ["C", 0.8333, 0.3333, 0.5425], ["C", 0.0, 0.6667, 0.5425], ["C", 0.0, 0.1667, 0.5425], ["Si", 0.1667, 0.5, 0.5002], ["Si", 0.3333, 0.8333, 0.5002], ["Si", 0.1667, 1.0, 0.5002], ["Si", 0.3333, 0.3333, 0.5002], ["Si", 0.5, 0.6667, 0.5002], ["Si", 0.5, 0.1667, 0.5002], ["Si", 0.6667, 0.5, 0.5002], ["Si", 0.8333, 0.8333, 0.5002], ["Si", 0.6667, 1.0, 0.5002], ["Si", 0.8333, 0.3333, 0.5002], ["Si", 0.0, 0.6667, 0.5002], ["Si", 0.0, 0.1667, 0.5002], ["C", 0.1667, 0.6667, 0.4861], ["C", 0.3333, 0.0, 0.4861], ["C", 0.1667, 0.1667, 0.4861], ["C", 0.3333, 0.5, 0.4861], ["C", 0.5, 0.8333, 0.4861], ["C", 0.5, 0.3333, 0.4861], ["C", 0.6667, 0.6667, 0.4861], ["C", 0.8333, 0.0, 0.4861], ["C", 0.6667, 0.1667, 0.4861], ["C", 0.8333, 0.5, 0.4861], ["C", 0.0, 0.8333, 0.4861], ["C", 0.0, 0.3333, 0.4861], ["Si", 0.1667, 0.6667, 0.4439], ["Si", 0.3333, 0.0, 0.4439], ["Si", 0.1667, 0.1667, 0.4439], ["Si", 0.3333, 0.5, 0.4439], ["Si", 0.5, 0.8333, 0.4439], ["Si", 0.5, 0.3333, 0.4439], ["Si", 0.6667, 0.6667, 0.4439], ["Si", 0.8333, 0.0, 0.4439], ["Si", 0.6667, 0.1667, 0.4439], ["Si", 0.8333, 0.5, 0.4439], ["Si", 0.0, 0.8333, 0.4439], ["Si", 0.0, 0.3333, 0.4439], ["C", 1.0, 0.5, 0.4299], ["C", 0.1667, 0.8333, 0.4299], ["C", 0.0, 0.0, 0.4299], ["C", 0.1667, 0.3333, 0.4299], ["C", 0.3333, 0.6667, 0.4299], ["C", 0.3333, 0.1667, 0.4299], ["C", 0.5, 0.5, 0.4299], ["C", 0.6667, 0.8333, 0.4299], ["C", 0.5, 1.0, 0.4299], ["C", 0.6667, 0.3333, 0.4299], ["C", 0.8333, 0.6667, 0.4299], ["C", 0.8333, 0.1667, 0.4299], ["Si", 1.0, 0.5, 0.3876], ["Si", 0.1667, 0.8333, 0.3876], ["Si", 0.0, 0.0, 0.3876], ["Si", 0.1667, 0.3333, 0.3876], ["Si", 0.3333, 0.6667, 0.3876], ["Si", 0.3333, 0.1667, 0.3876], ["Si", 0.5, 0.5, 0.3876], ["Si", 0.6667, 0.8333, 0.3876], ["Si", 0.5, 1.0, 0.3876], ["Si", 0.6667, 0.3333, 0.3876], ["Si", 0.8333, 0.6667, 0.3876], ["Si", 0.8333, 0.1667, 0.3876], ["C", 0.1667, 0.6667, 0.3735], ["C", 0.3333, 0.0, 0.3735], ["C", 0.1667, 0.1667, 0.3735], ["C", 0.3333, 0.5, 0.3735], ["C", 0.5, 0.8333, 0.3735], ["C", 0.5, 0.3333, 0.3735], ["C", 0.6667, 0.6667, 0.3735], ["C", 0.8333, 0.0, 0.3735], ["C", 0.6667, 0.1667, 0.3735], ["C", 0.8333, 0.5, 0.3735], ["C", 0.0, 0.8333, 0.3735], ["C", 0.0, 0.3333, 0.3735], ["H", 0.1667, 0.6667, 0.3496], ["H", 0.3333, 0.0, 0.3496], ["H", 0.1667, 0.1667, 0.3496], ["H", 0.3333, 0.5, 0.3496], ["H", 0.5, 0.8333, 0.3496], ["H", 0.5, 0.3333, 0.3496], ["H", 0.6667, 0.6667, 0.3496], ["H", 0.8333, 0.0, 0.3496], ["H", 0.6667, 0.1667, 0.3496], ["H", 0.8333, 0.5, 0.3496], ["H", 0.0, 0.8333, 0.3496], ["H", 0.0, 0.3333, 0.3496], ["Si", 0.0002, 0.4964, 0.9996], ["Si", 0.1686, 0.8305, 0.9982], ["Si", 0.0015, 0.0009, 0.0001], ["Si", 0.164, 0.3298, 0.9989], ["Si", 0.3321, 0.6635, 0.9999], ["Si", 0.3356, 0.1666, 0.9997], ["Si", 0.5022, 0.5, 0.0009], ["Si", 0.6669, 0.8317, 0.9991], ["Si", 0.4967, 0.9939, 0.001], ["Si", 0.6662, 0.3336, 0.0015], ["Si", 0.8385, 0.6668, 0.0006], ["Si", 0.8304, 0.1639, 0.0004], ["C", 0.1662, 0.6643, 0.0136], ["C", 0.3322, 0.9981, 0.0137], ["C", 0.1676, 0.1663, 0.0136], ["C", 0.3323, 0.4964, 0.0134], ["C", 0.5, 0.8294, 0.0141], ["C", 0.5005, 0.3334, 0.0146], ["C", 0.6696, 0.6665, 0.0137], ["C", 0.8332, 0.9986, 0.0137], ["C", 0.6646, 0.1648, 0.0142], ["C", 0.8347, 0.4992, 0.0143], ["C", 0.003, 0.8343, 0.0135], ["C", 0.9992, 0.33, 0.0138], ["Si", 0.1665, 0.6665, 0.0559], ["Si", 0.3326, 0.9993, 0.056], ["Si", 0.1668, 0.1668, 0.056], ["Si", 0.3327, 0.499, 0.056], ["Si", 0.4999, 0.8324, 0.0562], ["Si", 0.4999, 0.3332, 0.0565], ["Si", 0.6673, 0.6668, 0.0562], ["Si", 0.8332, 0.9997, 0.0561], ["Si", 0.6662, 0.1663, 0.0564], ["Si", 0.8337, 0.5, 0.0564], ["Si", 0.0009, 0.8337, 0.056], ["Si", 0.0001, 0.3327, 0.0561], ["C", 0.1667, 0.5, 0.0703], ["C", 0.3333, 0.8333, 0.0703], ["C", 0.1667, 1.0, 0.0703], ["C", 0.3333, 0.3333, 0.0703], ["C", 0.5, 0.6667, 0.0703], ["C", 0.5, 0.1667, 0.0703], ["C", 0.6667, 0.5, 0.0703], ["C", 0.8333, 0.8333, 0.0703], ["C", 0.6667, 1.0, 0.0703], ["C", 0.8333, 0.3333, 0.0703], ["C", 0.0, 0.6667, 0.0703], ["C", 0.0, 0.1667, 0.0703], ["Si", 0.1667, 0.5, 0.1126], ["Si", 0.3333, 0.8333, 0.1126], ["Si", 0.1667, 1.0, 0.1126], ["Si", 0.3333, 0.3333, 0.1126], ["Si", 0.5, 0.6667, 0.1126], ["Si", 0.5, 0.1667, 0.1126], ["Si", 0.6667, 0.5, 0.1126], ["Si", 0.8333, 0.8333, 0.1126], ["Si", 0.6667, 1.0, 0.1126], ["Si", 0.8333, 0.3333, 0.1126], ["Si", 0.0, 0.6667, 0.1126], ["Si", 0.0, 0.1667, 0.1126], ["C", 0.1667, 0.6667, 0.1267], ["C", 0.3333, 0.0, 0.1267], ["C", 0.1667, 0.1667, 0.1267], ["C", 0.3333, 0.5, 0.1267], ["C", 0.5, 0.8333, 0.1267], ["C", 0.5, 0.3333, 0.1267], ["C", 0.6667, 0.6667, 0.1267], ["C", 0.8333, 0.0, 0.1267], ["C", 0.6667, 0.1667, 0.1267], ["C", 0.8333, 0.5, 0.1267], ["C", 0.0, 0.8333, 0.1267], ["C", 0.0, 0.3333, 0.1267], ["Si", 0.1667, 0.6667, 0.1689], ["Si", 0.3333, 0.0, 0.1689], ["Si", 0.1667, 0.1667, 0.1689], ["Si", 0.3333, 0.5, 0.1689], ["Si", 0.5, 0.8333, 0.1689], ["Si", 0.5, 0.3333, 0.1689], ["Si", 0.6667, 0.6667, 0.1689], ["Si", 0.8333, 0.0, 0.1689], ["Si", 0.6667, 0.1667, 0.1689], ["Si", 0.8333, 0.5, 0.1689], ["Si", 0.0, 0.8333, 0.1689], ["Si", 0.0, 0.3333, 0.1689], ["C", 1.0, 0.5, 0.1829], ["C", 0.1667, 0.8333, 0.1829], ["C", 0.0, 0.0, 0.1829], ["C", 0.1667, 0.3333, 0.1829], ["C", 0.3333, 0.6667, 0.1829], ["C", 0.3333, 0.1667, 0.1829], ["C", 0.5, 0.5, 0.1829], ["C", 0.6667, 0.8333, 0.1829], ["C", 0.5, 1.0, 0.1829], ["C", 0.6667, 0.3333, 0.1829], ["C", 0.8333, 0.6667, 0.1829], ["C", 0.8333, 0.1667, 0.1829], ["Si", 1.0, 0.5, 0.2252], ["Si", 0.1667, 0.8333, 0.2252], ["Si", 0.0, 0.0, 0.2252], ["Si", 0.1667, 0.3333, 0.2252], ["Si", 0.3333, 0.6667, 0.2252], ["Si", 0.3333, 0.1667, 0.2252], ["Si", 0.5, 0.5, 0.2252], ["Si", 0.6667, 0.8333, 0.2252], ["Si", 0.5, 1.0, 0.2252], ["Si", 0.6667, 0.3333, 0.2252], ["Si", 0.8333, 0.6667, 0.2252], ["Si", 0.8333, 0.1667, 0.2252], ["C", 0.1667, 0.6667, 0.2393], ["C", 0.3333, 0.0, 0.2393], ["C", 0.1667, 0.1667, 0.2393], ["C", 0.3333, 0.5, 0.2393], ["C", 0.5, 0.8333, 0.2393], ["C", 0.5, 0.3333, 0.2393], ["C", 0.6667, 0.6667, 0.2393], ["C", 0.8333, 0.0, 0.2393], ["C", 0.6667, 0.1667, 0.2393], ["C", 0.8333, 0.5, 0.2393], ["C", 0.0, 0.8333, 0.2393], ["C", 0.0, 0.3333, 0.2393], ["H", 0.1667, 0.6667, 0.2632], ["H", 0.3333, 0.0, 0.2632], ["H", 0.1667, 0.1667, 0.2632], ["H", 0.3333, 0.5, 0.2632], ["H", 0.5, 0.8333, 0.2632], ["H", 0.5, 0.3333, 0.2632], ["H", 0.6667, 0.6667, 0.2632], ["H", 0.8333, 0.0, 0.2632], ["H", 0.6667, 0.1667, 0.2632], ["H", 0.8333, 0.5, 0.2632], ["H", 0.0, 0.8333, 0.2632], ["H", 0.0, 0.3333, 0.2632], ["Mg", 0.8322, 0.4924, 0.9417], ["Mg", 0.3398, 0.4937, 0.9428], ["O", 0.343, 0.1746, 0.6496], ["O", 0.9891, 0.9932, 0.6504], ["Mg", 0.6879, 0.665, 0.9421], ["O", 0.4904, 0.4939, 0.6504], ["O", 0.5845, 0.8356, 0.7659], ["O", 0.9697, 0.1621, 0.7], ["Mg", 0.6429, 0.1586, 0.9471], ["Mg", 0.9963, 0.3387, 0.6739], ["Mg", 0.3825, 0.8552, 0.8529], ["O", 0.1716, 0.0822, 0.7707], ["Mg", 0.5088, 0.0218, 0.7287], ["La", 0.6128, 0.7012, 0.8778], ["La", 0.1634, 0.8832, 0.7399], ["O", 0.3261, 0.0093, 0.841], ["O", 0.8051, 0.8121, 0.7045], ["O", 0.3973, 0.6099, 0.906], ["Mg", 0.8268, 0.9947, 0.6751], ["O", 0.2198, 0.7538, 0.8821], ["O", 0.6646, 0.4939, 0.6995], ["O", 0.3308, 0.6545, 0.9635], ["O", 0.4931, 0.2733, 0.7959], ["O", 0.1504, 0.9917, 0.9101], ["La", 0.1818, 0.1955, 0.6886], ["Mg", 0.3899, 0.7938, 0.7757], ["O", 0.1303, 0.4336, 0.8614], ["O", 0.4473, 0.4399, 0.8551], ["Mg", 0.9766, 0.3176, 0.9384], ["O", 0.4968, 0.9872, 0.9646], ["Mg", 0.8369, 0.9855, 0.9382], ["O", 0.2341, 0.6048, 0.7615], ["Mg", 0.0615, 0.5505, 0.8809], ["Mg", 0.293, 0.4301, 0.8813], ["O", 0.8424, 0.3352, 0.7005], ["O", 0.4905, 0.17, 0.6993], ["O", 0.5033, 0.0055, 0.6498], ["O", 0.5096, 0.5059, 0.9636], ["O", 0.1677, 0.8258, 0.9617], ["Mg", 0.3272, 0.559, 0.728], ["O", 0.6614, 0.7014, 0.8254], ["Mg", 0.7748, 0.4624, 0.8804], ["La", 0.4702, 0.4773, 0.805], ["La", 0.0808, 0.8676, 0.8681], ["O", 0.1695, 0.5022, 0.6987], ["O", 0.8181, 0.1583, 0.9634], ["O", 0.3804, 0.9687, 0.7676], ["Mg", 0.6552, 0.6594, 0.6755], ["O", 0.5598, 0.1464, 0.908], ["O", 0.6737, 0.201, 0.7505], ["Mg", 0.1849, 0.157, 0.9371], ["Mg", 0.6447, 0.8209, 0.7261], ["O", 0.8501, 0.668, 0.9632], ["O", 0.9894, 0.6618, 0.7016], ["La", 0.3652, 0.8217, 0.9263], ["O", 0.962, 0.6919, 0.7599], ["O", 0.9123, 0.1483, 0.9099], ["O", 0.0015, 0.5056, 0.6495], ["Mg", 0.6179, 0.8475, 0.8097], ["Mg", 0.8248, 0.1642, 0.7283], ["La", 0.7483, 0.1371, 0.8775], ["Mg", 0.8069, 0.6544, 0.7285], ["O", 0.3317, 0.3182, 0.9123], ["O", 0.9912, 0.893, 0.8214], ["O", 0.6758, 0.8289, 0.9625], ["O", 0.8992, 0.4189, 0.907], ["O", 0.4885, 0.6694, 0.6999], ["Mg", 0.1708, 0.2636, 0.7592], ["Mg", 0.9898, 0.8266, 0.6741], ["O", 0.6786, 0.335, 0.6486], ["O", 0.3252, 0.3683, 0.7311], ["O", 0.1637, 0.8322, 0.6496], ["O", 0.1694, 0.3472, 0.6493], ["O", 0.6637, 0.3353, 0.9642], ["Mg", 0.3324, 0.0004, 0.6737], ["Mg", 0.4922, 0.84, 0.6757], ["O", 0.9347, 0.6147, 0.8571], ["O", 0.3392, 0.8547, 0.7031], ["O", 0.6736, 0.2977, 0.8528], ["O", 0.6602, 0.8316, 0.6504], ["La", 0.9877, 0.0918, 0.8051], ["O", 0.5554, 0.8931, 0.8775], ["Mg", 0.8362, 0.4993, 0.6751], ["O", 0.8159, 0.8137, 0.9115], ["La", 0.5373, 0.3308, 0.7405], ["O", 0.7584, 0.0533, 0.8229], ["O", 0.3445, 0.182, 0.9636], ["O", 0.8292, 0.1649, 0.6495], ["La", 0.9903, 0.4888, 0.74], ["O", 0.2107, 0.3418, 0.8012], ["La", 0.1477, 0.5132, 0.8138], ["Mg", 0.3246, 0.074, 0.7978], ["Mg", 0.5026, 0.3433, 0.9398], ["O", 0.6672, 0.5545, 0.765], ["La", 0.703, 0.2288, 0.8004], ["O", 0.394, 0.7472, 0.8183], ["O", 0.8265, 0.6634, 0.6499], ["O", 0.3321, 0.6847, 0.6487], ["O", 0.1583, 0.3277, 0.9612], ["La", 0.8524, 0.6491, 0.8056], ["Mg", 0.6711, 0.1721, 0.6749], ["Mg", 0.1658, 0.6755, 0.677], ["O", 0.9868, 0.4803, 0.9635], ["La", 0.4413, 0.2188, 0.8738], ["O", 0.1561, 0.9822, 0.6972], ["Mg", 0.0166, 0.8505, 0.941], ["Mg", 0.5236, 0.3366, 0.67], ["O", 0.6684, 0.496, 0.9129], ["Mg", 0.3333, 0.5282, 0.6693], ["O", 0.9643, 0.2191, 0.7631], ["O", 0.0053, 0.0065, 0.9628], ["O", 0.9155, 0.452, 0.7954], ["O", 0.6595, 0.9977, 0.704]]}, "definitions": "The barrier for holes is the channel's valence edge less the insulator's, and that for electrons is the insulator's conduction edge less the channel's. By our own rule, the glass's valence edge passes over one filled level for every 20 anions, which in oxides usually puts it 0.2 to 0.7 eV under the highest, and with nitrogen can put it further. Its conduction edge passes over up to as many empty levels that are spread over fewer than ten atoms.", "run_times": ["r²SCAN and HSE06 on the channel's crystal (8 atoms): 8 s on 16 vCPUs (Intel Xeon).", "melt, quench and vibrations of the glass with PET-MAD, 6 runs (114 atoms): 1,351 to 1,488 s each on 4 vCPUs (Intel Xeon).", "r²SCAN relaxation of the glass in the DFT code, 6 runs (114 atoms): 117 to 315 s each on 16 vCPUs (AMD EPYC, Intel Xeon).", "levels of the glass in the DFT code, once with HSE06 and twice with dielectric-dependent PBE0, 6 runs (114 atoms): 293 to 577 s each on 16 vCPUs (AMD EPYC, Intel Xeon).", "melt and quench of the insulator on the channel with PET-MAD, 10 runs (281 atoms): 624 to 1,552 s each on 16 vCPUs (AMD EPYC, Intel Xeon).", "r²SCAN relaxation of the stack in the DFT code, 10 runs (377 atoms): 259 to 656 s each on 16 vCPUs (Intel Xeon)."]}